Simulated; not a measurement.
{"formula": "NdYb3S6", "space_group": "P2_1/m", "property": "relaxed structure and formation energy", "method": {"name": "r²SCAN+rVV10", "program": "our DFT code", "known_error": "On compounds with a large volume per atom in our tests, it missed measured formation enthalpies by 0.06 eV per atom and volumes by 1.7% on average."}, "notes": ["The hull is built from a list of measured and predicted phases of these elements, in the same method. Most of those were relaxed by a learned potential and then loosely by DFT, which in a few left the potential's cell as it was.", "The states at the Fermi level are averaged over about 0.1 eV.", "A label such as Yb1 counts that element's sites, in the structure's order.", "The formation energy is relative to double hcp Nd, fcc Yb and orthorhombic S₈.", "Our list of phases has no other structure of this formula, so none was compared.", "Nd is calculated as trivalent, with its 4f electrons held in the core, so their moment and levels are left out. Its PAW file is pslibrary's, regenerated with an added f projector that was set by agreement with VASP.", "r²SCAN+rVV10 can give a metal moments that are too large, or that the real one lacks, and can choose the wrong order."], "caution": "Some of these results are doubtful; see the notes after them.", "values": {"formation_energy_eV_per_atom": -2.163, "energy_above_hull_meV_per_atom": 53, "band_gap_eV": 0.0, "states_at_fermi_level_per_eV_per_atom": 0.54, "unenhanced_sommerfeld_coefficient_mJ_per_K2_per_mol_of_atoms": 1.27, "density_g_per_cm3": 6.25, "volume_Å3_per_atom": 22.73, "magnetic_order_without_the_4f_moments_of_Nd": "antiferromagnetic", "kind_of_order_is_decided_in_this_method": true, "net_moment_without_the_4f_moments_of_Nd_μB_per_formula_unit": 0.0, "dimensions_of_bonding": 3, "is_polar": false, "nearest_neighbours_Å": {"Yb–S": 2.63, "Nd–S": 2.89}, "neighbours": {"Nd": "8 S at 2.89 to 2.99 Å", "Yb1": "7 S at 2.66 to 2.88 Å", "Yb2 and Yb3": "6 S at 2.63 to 2.76 Å [YbS₆ octahedron, angles 82 to 101°]", "S1": "4 Yb (1 at 2.65, 2 at 2.66 and 1 at 2.88 Å)", "S2": "3 Yb (2 at 2.63 and 1 at 2.70 Å) and 1 Nd at 2.96 Å", "S3": "4 Yb (1 at 2.64, 2 at 2.67 and 1 at 2.70 Å)", "S4": "3 Yb (1 at 2.68 and 2 at 2.76 Å) and 2 Nd at 2.98 Å", "S5": "3 Yb (2 at 2.75 and 1 at 2.79 Å) and 2 Nd at 2.99 Å", "S6": "2 Yb at 2.86 Å and 3 Nd (2 at 2.89 and 1 at 2.95 Å)"}, "shortest_distances_of_other_pairs_Å": {"Nd–Yb": 3.89, "Yb–Yb": 3.95, "Nd–Nd": 3.95}, "lowest_mixture_of_other_formulas": [{"formula": "Yb3S4", "space_group": "I-43d", "share_of_atoms": 0.7, "formation_energy_eV_per_atom": -2.28, "structure_is_by_analogy": true}, {"formula": "NdS2", "space_group": "P2_1/c", "share_of_atoms": 0.3, "formation_energy_eV_per_atom": -2.068, "structure_is_from": "the Materials Project"}], "energy_above_that_mixture_meV_per_atom": 53}, "structure": {"cell": {"a": 11.199, "b": 3.951, "c": 10.828, "beta": 108.45}, "sites": [["Nd", "2e", 0.1985, 0.25, 0.0526], ["Yb", "2e", 0.0015, 0.25, 0.685], ["Yb", "2e", 0.3339, 0.25, 0.4457], ["Yb", "2e", 0.5854, 0.25, 0.1615], ["S", "2e", 0.1079, 0.25, 0.4752], ["S", "2e", 0.2528, 0.25, 0.8025], ["S", "2e", 0.5544, 0.25, 0.393], ["S", "2e", 0.595, 0.25, 0.9173], ["S", "2e", 0.7704, 0.25, 0.7326], ["S", "2e", 0.9607, 0.25, 0.1158]], "relaxed_in": "r²SCAN+rVV10", "before_relaxation": {"source": "a calculated one from the Materials Project", "space_group": "P2_1/m", "cell": {"a": 11.181, "b": 4.119, "c": 11.545, "beta": 106.25}, "sites": [["Nd", "2e", 0.179, 0.25, 0.0382], ["Yb", "2e", 0.05, 0.25, 0.7052], ["Yb", "2e", 0.3436, 0.25, 0.4381], ["Yb", "2e", 0.5704, 0.25, 0.1866], ["S", "2e", 0.076, 0.25, 0.4652], ["S", "2e", 0.289, 0.25, 0.8434], ["S", "2e", 0.5809, 0.25, 0.4137], ["S", "2e", 0.6288, 0.25, 0.8797], ["S", "2e", 0.7437, 0.25, 0.7627], ["S", "2e", 0.9586, 0.25, 0.1176]]}}, "notes_on_the_results": {"notes": ["DFT reaches this structure both by itself and after a learned potential has taken the relaxation's first steps. No distortion of lower symmetry was looked for, except any that an order of spins or orbitals brings, so the crystal may be unstable against one.", "The crystal's relaxation moved far from the starting structure.", "Through its 8 S, Nd shares faces with 2 Nd and 1 Yb, edges with 2 Nd and 6 Yb, and corners with 6 Yb. Through its 7 S, Yb1 shares a face with 1 Nd, edges with 2 Nd and 6 Yb, and corners with 2 Nd and 3 Yb. Through its 6 S, Yb2 shares edges with 1 Nd and 6 Yb, and corners with 2 Nd and 4 Yb (Yb–S–Yb 116 to 138°). Through its 6 S, Yb3 shares edges with 3 Nd and 4 Yb, and corners with 2 Nd and 5 Yb (Yb–S–Yb 116 to 130°).", "The relaxed crystal is itself among the listed phases, one from the Materials Project, and the Materials Project or the COD lists a sample in its space group.", "Holding 4f in the core leaves false steps in formation energy from one lanthanide to the next. The energy above the hull mostly cancels these steps. r²SCAN binds trivalent Yb too weakly, by about 0.6 eV for each Yb atom beyond its usual error, and divalent YbCl₂ by 0.4, in our tests against measurement. It also puts Yb's filled 4f levels too high, which narrows the gap of a compound of divalent Yb or closes it. A frozen 4f shell overstates the lanthanides' contraction.", "A further run with spin–orbit coupling didn't finish.", "With an open 4f shell on Yb, the crystal may really have a gap: in our tests r²SCAN left none in NaYbS₂, to which HSE06 gave 2.2 eV."]}, "run_times": {"relaxation_and_ground_state": ["The learned potential PET-OMat, first guess at the structure, which DFT may not use (20 atoms): 10 s on 4 vCPUs (Intel Xeon).", "Our DFT code, r²SCAN+rVV10 single point, 49 runs: from 69 s (20 atoms, 84 k-points, light settings) to 2.4 h (40 atoms, 40 k-points, spin-polarised, light settings) on 16 vCPUs (AMD EPYC), summing to 15 h.", "Our DFT code, r²SCAN+rVV10 single point, 15 runs (spin-polarised): from 12 min (40 atoms, 48 k-points, light settings) to 2.5 h (40 atoms, 162 k-points) on 32 vCPUs, summing to 12 h.", "Our DFT code, r²SCAN+rVV10 relaxation, with its SCF unconverged, 3 runs (20 atoms, spin-polarised): from 3.1 min (36 k-points) to 19 min (324 k-points) on 16 vCPUs (AMD EPYC), summing to 26 min.", "Our DFT code, r²SCAN+rVV10 relaxation, 2 runs (20 atoms, spin-polarised): 32 min (90 k-points, 7 steps) and 69 min (324 k-points, 4 steps) on 32 vCPUs (AMD EPYC).", "Our DFT code, r²SCAN+rVV10 relaxation, 2 runs (20 atoms, spin-polarised): 11 min (40 k-points, 4 steps) and 69 min (36 k-points, 13 steps) on 16 vCPUs (AMD EPYC).", "Our DFT code, r²SCAN+rVV10 single point, with its SCF unconverged, 13 runs (spin-polarised): from 5.7 min to 58 min (both of those: 40 atoms, 40 k-points, light settings) on 16 vCPUs (AMD EPYC), summing to 3.3 h.", "Our DFT code, r²SCAN+rVV10 single point, with its SCF unconverged, 2 runs (40 atoms, 162 k-points, spin-polarised): 13 to 14 min each on 32 vCPUs (AMD EPYC).", "Our DFT code, r²SCAN+rVV10 single point with band energies, with its SCF unconverged (20 atoms, 324 k-points, bands at 166 k-points, spin-polarised): 29 min on 16 vCPUs (AMD EPYC).", "Our DFT code, r²SCAN+rVV10 single point with band energies (20 atoms, 324 k-points, bands at 166 k-points, spin-polarised): 60 min on 32 vCPUs (Intel Xeon)."]}}